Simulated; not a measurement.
{"series": "CCHCHCHC* → CHCHCHC* + C* on Rh(111)", "what_changes": "the layer that covers the face", "about": "These values are gathered from the members' own records, and the series may have further members that aren't given here. A pair of members is compared in the methods that have both. The methods disagree on it if two put it in opposite orders, each by more than any stated margin, and it's otherwise too close to tell if one is within that margin. Signs are counted likewise. A percentage is null where the mean size is within the margin. Agreement between methods doesn't show that they're right.", "quantities": [{"quantity": "the top above the reactants, in eV", "methods_and_checks": ["Plane-wave PAW DFT. rev-vdW-DF2 made the structures and vibrations, from starts that learned potentials proposed, and r²SCAN+rVV10, optB88-vdW and RPBE are single points on those structures. optB88-vdW is close kin to rev-vdW-DF2, so their agreement shows little. RPBE has no dispersion, so it binds large fragments too weakly, to the slab and to each other. A star marks what is adsorbed. Energies are electronic, with no zero-point energy unless they say so. PET-MAD ran with D3 dispersion. A covered cell keeps its whole layer, and no barrier to getting through that is counted. Against 15 barriers of small molecules on Ru, Rh, Ir and NiAl, derived from measurements (three are those of functionals that match molecular beams, one of them RPBE), the mean absolute error was 0.41 eV (46% of the mean size) in rev-vdW-DF2, 0.50 (55%) in r²SCAN+rVV10, 0.35 (39%) in optB88-vdW and 0.16 (18%) in RPBE. On average rev-vdW-DF2 put the 7 from the gas 0.56 eV (77%) too low, the 5 splittings on the surface 0.29 eV (31%) too low and the 3 recombinations 0.28 eV (22%) too high. In rev-vdW-DF2, 29 differences between them of over 0.2 eV (0.87 on average) were 58% off, and 86% had the right sign. So rev-vdW-DF2 missed our pass mark (0.2 eV and 25%, with differences under 50% off and 85% right in sign). RPBE met it. Trends between faces are barely tested. No measured case had a halogen, a precursor or a large ligand, or was on Mo or a silicide. That check is of clean faces. Among spectators only two values were checked, water's binding among O on Ru and CO's barrier to burning among O on Rh (with 0.44 of a layer, against the measured 0.5), and the mean absolute error was 0.18 eV (20% of the mean size) in rev-vdW-DF2, 0.33 (37%) in r²SCAN+rVV10, 0.18 (21%) in optB88-vdW and 0.27 (30%) in RPBE. These are too few for a pass."], "members": [{"member": "none", "rev-vdW-DF2": 1.68, "r²SCAN+rVV10": 1.68, "optB88-vdW": 1.69, "RPBE": 1.72}, {"member": "N*, 4 in the cell, or 4.0 a nm²", "note": "Its own record lists doubts.", "rev-vdW-DF2": 1.76, "r²SCAN+rVV10": 1.71, "optB88-vdW": 1.82, "RPBE": 1.98}, {"member": "O*, 6 in the cell, or 6.0 a nm²", "rev-vdW-DF2": 1.79, "r²SCAN+rVV10": 1.58, "optB88-vdW": 1.87, "RPBE": 2.16}], "agreement": {"margin": 0.05, "all methods but RPBE": {"on_each_member's_sign": {"agree": 3, "disagree": 0}, "on_each_pair's_order": {"agree": 0, "disagree": 1, "too_close_to_tell": 2}}, "all methods": {"on_each_member's_sign": {"agree": 3, "disagree": 0}, "on_each_pair's_order": {"agree": 0, "disagree": 2, "too_close_to_tell": 1}}, "r²SCAN+rVV10 against rev-vdW-DF2": {"on_each_member's_sign": {"agree": 3, "disagree": 0}, "on_each_pair's_order": {"agree": 0, "disagree": 1, "too_close_to_tell": 2}, "mean_difference": -0.0867, "mean_absolute_difference_as_percent_of_the_mean_size": 5.0, "mean_absolute_difference_in_changes_between_members_as_percent_of_their_mean_size": 190.9}, "optB88-vdW against rev-vdW-DF2": {"on_each_member's_sign": {"agree": 3, "disagree": 0}, "on_each_pair's_order": {"agree": 2, "disagree": 0, "too_close_to_tell": 1}, "mean_difference": 0.05, "mean_absolute_difference_as_percent_of_the_mean_size": 2.9, "mean_absolute_difference_in_changes_between_members_as_percent_of_their_mean_size": 63.6}, "RPBE against rev-vdW-DF2": {"on_each_member's_sign": {"agree": 3, "disagree": 0}, "on_each_pair's_order": {"agree": 2, "disagree": 0, "too_close_to_tell": 1}, "mean_difference": 0.21, "mean_absolute_difference_as_percent_of_the_mean_size": 12.0, "mean_absolute_difference_in_changes_between_members_as_percent_of_their_mean_size": 300.0}}}]}